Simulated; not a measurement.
{"formula": "Ba2SrSn2Sb4", "space_group": "C2/m", "property": "orbital make-up of the electronic states", "method": {"name": "r²SCAN+rVV10, with Löwdin's projections of the states", "program": "our DFT code", "known_error": "In our tests on 61 crystals, our DFT code and VASP agreed within 0.05 eV on a centre and 1 point on a share nine times in ten, but another choice of orbitals often changes a share by 10 to 60% of itself, and typically moves a centre by 0.1 eV, or by 0.3 for an early metal's d and 0.7 for a metal's p."}, "notes": ["Our DFT code projects the states on free atoms' orbitals, made orthogonal by Löwdin's method, and our own script averages over energy, so counts and shares are approximate.", "A shell's centre is the mean energy of the middle 80% of its filled states, over all its element's atoms, and its marks are the means around their 10% and 90% points. Its count includes its share of the bonds, so a formally empty shell has one too.", "Energies are from the Fermi level, and states are counted down to −17 eV. A shell may have gaps between its marks, so its centre is a mean and needn't be a level. Weight in a distant band can pull a mark far out, and the centre too.", "Densities of states are of both spins, and are converged to about 5%, except beside narrow peaks and in dips. Those at the Fermi level are averaged over about 0.1 eV, so beside a steep edge they take in its tail.", "The rest of the states lies in shells that aren't named, such as most elements' outer s, or in no orbital, as between the atoms. Most metals' empty p shells aren't projected on, so their neighbours' counts and shares take in part of that weight.", "The empty d shells of Ba and Sr are projected on for the shares, and not for the counts.", "The d shells of Ba and Sr are wide enough to take in part of the neighbours' states, so their weight at the Fermi level can be too high.", "These states are calculated without spin–orbit coupling, which would split Ba 5p, Sb 5p and Sn 5p."], "values": {"filled_shells": {"Ba 5p": {"electrons_per_atom": 6.0, "centre_eV": -14.49, "lower_mark_eV": -14.6, "upper_mark_eV": -14.3}, "Sn 5s": {"electrons_per_atom": 1.7, "centre_eV": -7.22, "lower_mark_eV": -10.8, "upper_mark_eV": -1.4}, "Sn 5p": {"electrons_per_atom": 2.5, "centre_eV": null, "lower_mark_eV": null, "upper_mark_eV": -1.2}, "Sb 5s": {"electrons_per_atom": 1.7, "centre_eV": -9.37, "lower_mark_eV": -10.8, "upper_mark_eV": -5.3}, "Sb 5p": {"electrons_per_atom": 4.1, "centre_eV": -2.63, "lower_mark_eV": -5.6, "upper_mark_eV": -1.1}}, "states_at_the_fermi_level_per_eV_per_atom": 0.3, "mean_states_per_eV_per_atom_in_ranges_from_the_fermi_level": {"−1.5 to 0 eV": 0.32, "−0.3 to 0 eV": 0.26, "0 to 0.3 eV": 0.32, "0 to 1.5 eV": 0.59}, "shares_at_the_fermi_level_percent": {"Sb 5p": 36, "Ba 5d": 20, "Sn 5p": 15, "Sn 5s": 14, "Sr 4d": 4, "Sb 5s": 4, "the rest": 6}, "states_at_the_fermi_level_per_eV_per_atom_of_its_element": {"Ba 5d": 0.28, "Sr 4d": 0.12, "Sn 5s": 0.19, "Sn 5p": 0.21, "Sb 5s": 0.027, "Sb 5p": 0.25}}, "structure": {"cell": {"a": 16.598, "b": 5.265, "c": 7.591, "beta": 106.89}, "sites": [["Ba", "4i", 0.1364, 0, 0.5883], ["Sr", "2a", 0, 0, 0], ["Sn", "4i", 0.3354, 0, 0.9795], ["Sb", "4i", 0.2126, 0, 0.2006], ["Sb", "4i", 0.4928, 0, 0.2947]], "relaxed_in": "r²SCAN+rVV10", "starting_structure": "a calculated one from the Alexandria database"}, "ground_state": {"method": "r²SCAN+rVV10", "program": "our DFT code", "energy_above_hull_meV_per_atom": 52, "magnetic_order": "none"}, "notes_on_the_results": {"notes": ["Part of Sn 5p lies far down, among the s bands, which pull its lower mark down to −9.6 eV, and can pull its centre too, which comes out at −3.81 eV, so neither is given as a value.", "Within 1.5 eV of the Fermi level the density of states, per eV and atom and averaged over about 0.1 eV, is highest (0.88) at +0.95 eV. Within 1.5 eV of the Fermi level it is lowest (0.18) at −0.45 eV."]}, "run_times": {"this_property": ["Our DFT code, r²SCAN+rVV10 single point with density of states, 2 runs (9 atoms, 245 k-points, 1,521-point k-mesh for the density of states): 67 to 73 s each on 16 vCPUs (AMD EPYC).", "Of these, the runs added for the analysis of the shells (methods run: r²SCAN+rVV10) used 18 vCPU-minutes.", "Of these, the runs added for the analysis of the Fermi level (methods run: r²SCAN+rVV10) used 19 vCPU-minutes.", "A calculation may also rest on runs that weren't added for it."]}}